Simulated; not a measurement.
{"material": "amorphous Zr₄₁Ti₂₅La₂₃Sr₁₁ oxide", "nominal_atomic_percent": {"La": 8.29, "O": 63.96, "Sr": 3.96, "Ti": 9.01, "Zr": 14.77}, "how_its_cells_were_made": "The learned potential PET-MAD-S 1.6 cooled 6 melts of about 99 atoms (starting temperature 3800 to 4400 K) at 84 to 98 K/ps, with its pressure corrected to DFT's, to 45% of their starting temperature, and then to 300 K in a few ps. VASP, in r²SCAN+rVV10 without spin, then relaxed each glass's atoms and volume at 0 K. Springs kept the hot anions from pairing. So fast a quench leaves more disorder than a real glass has, and the composition may really crystallise or unmix.", "cell": "Number 3 of 6. One cell's values scatter about the glass's.", "atoms_in_the_cell": {"La": 8, "O": 62, "Sr": 4, "Ti": 9, "Zr": 14}, "structure": {"method": "A learned potential's quench, last relaxed in r²SCAN+rVV10 by our DFT code.", "cubic_cell_side_angstrom": 11.075, "positions_angstrom": {"La": [[9.1, 7.74, 1.3], [0.15, 8.99, 4.29], [5.73, 1.68, 0.56], [3.24, 10.66, 2.9], [0.35, 5.0, 6.43], [10.72, 4.16, 2.15], [3.37, 6.74, 8.66], [6.83, 4.88, 1.78]], "O": [[4.0, 8.25, 10.41], [3.1, 8.4, 1.98], [4.06, 1.48, 6.86], [6.1, 3.89, 5.44], [7.07, 3.72, 10.69], [0.99, 7.6, 9.59], [5.7, 10.79, 10.06], [9.28, 8.55, 10.03], [0.86, 10.95, 2.91], [6.49, 1.13, 6.11], [3.44, 3.55, 5.11], [5.1, 9.17, 3.69], [3.63, 6.71, 4.1], [2.71, 8.54, 7.31], [11.0, 3.88, 11.02], [4.23, 3.52, 10.67], [10.2, 5.3, 8.5], [1.82, 5.06, 8.42], [2.43, 5.87, 0.03], [6.38, 6.64, 3.48], [1.77, 2.55, 3.0], [0.03, 2.8, 5.76], [6.86, 8.89, 0.37], [9.19, 8.1, 3.84], [4.09, 4.35, 2.18], [4.67, 1.07, 4.18], [7.06, 6.77, 6.31], [8.23, 0.28, 4.36], [1.05, 10.58, 7.86], [9.13, 10.2, 1.42], [7.87, 0.97, 0.08], [5.12, 5.72, 10.06], [7.05, 4.72, 7.98], [9.79, 2.29, 3.55], [3.53, 0.1, 8.72], [5.72, 2.25, 8.92], [6.15, 7.95, 8.66], [2.55, 9.41, 4.92], [7.19, 9.3, 5.74], [4.55, 4.59, 7.75], [10.31, 1.51, 1.21], [7.48, 6.44, 11.0], [10.52, 10.95, 5.4], [8.79, 5.6, 2.68], [7.35, 2.7, 2.25], [1.24, 7.1, 5.56], [4.61, 7.0, 6.5], [7.53, 10.56, 8.26], [1.31, 5.06, 3.58], [9.25, 1.28, 7.34], [0.63, 2.44, 8.59], [4.92, 9.93, 6.73], [1.56, 9.83, 10.86], [9.3, 5.28, 5.49], [11.06, 6.44, 0.7], [3.72, 0.42, 0.84], [0.22, 8.75, 1.79], [1.81, 0.87, 5.7], [10.19, 10.9, 9.99], [9.81, 9.02, 7.29], [6.52, 0.16, 2.43], [5.08, 6.65, 1.23]], "Sr": [[2.99, 2.83, 8.67], [8.42, 2.86, 5.54], [9.51, 2.37, 9.91], [8.42, 6.78, 8.44]], "Ti": [[5.95, 4.07, 9.35], [2.75, 4.04, 3.5], [5.98, 7.46, 10.74], [4.84, 2.32, 5.49], [4.72, 7.52, 2.97], [3.98, 5.1, 0.47], [5.96, 8.31, 6.88], [2.9, 7.73, 5.57], [5.81, 5.22, 6.64]], "Zr": [[1.61, 7.85, 0.64], [0.18, 1.28, 7.16], [8.18, 6.59, 4.5], [7.93, 10.25, 10.31], [8.71, 10.56, 6.43], [10.97, 9.25, 8.97], [0.45, 5.42, 9.93], [6.3, 10.78, 4.37], [3.68, 10.2, 10.42], [5.66, 0.47, 8.04], [10.99, 10.77, 0.91], [8.47, 1.04, 2.33], [2.83, 10.55, 6.8], [0.46, 1.47, 4.16]]}}, "density": {"method": "The volume that VASP's r²SCAN+rVV10 gave after the learned potential's quench.", "known_error": "It was 4% from the measured density (root mean square) in 45 oxide glasses and dense films.", "g_per_cm3": 5.09}, "thermal_conductivity": {"method": "Calculated by the harmonic theory of Allen and Feldman, in r²SCAN+rVV10 without spin, by our plane-wave PAW DFT code. That relaxed the cell's atoms again at its volume, to 0.003 eV/Å, and found its force constants by perturbation theory, at 500 eV and Γ. They were interpolated to 4×4×4 wavevectors, with the long-ranged forces of the Born charges. A mode's diffusivity sums its couplings to the others by the heat flux, and we gave that sum's delta function a Gaussian's standard deviation of 1.1 meV, which is four spacings of the lower half of the modes. The modes have Bose–Einstein statistics, and the structure is frozen at every temperature. Anharmonicity, the long free paths of sound waves, any electrons' heat and a film's interfaces are left out.", "known_error": "It usually reads low, and it failed its check on films. For about 55 bulk oxide glasses at room temperature, it gave a median 0.8 of the measured value, and 0.65 to 1.1 for eight in ten. About a quarter of those were measured as diffusivities, which we multiplied by our own heat capacities. For 19 oxide and nitride films the median was 0.8 too, but that range was 0.5 to 1.6, and it predicted the changes between one laboratory's films no better than assuming none. In–Zn and In–Ga–Zn oxides read 0.45 to 0.75, and no oxide of Hf or Zr could be checked. Other temperatures are nearly unchecked, and the cold values can be much lower still, as Si₃N₄'s was at 100 K.", "at_300_k_w_per_m_k": 0.811, "along_x_y_and_z_at_300_k_w_per_m_k": [0.825, 0.795, 0.813], "by_temperature_w_per_m_k": {"100 K": 0.403, "150 K": 0.561, "200 K": 0.675, "250 K": 0.755, "300 K": 0.811, "400 K": 0.88, "500 K": 0.918, "600 K": 0.941}}, "dielectric_response": {"method": "Perturbation theory in r²SCAN+rVV10 by our DFT code, on a shifted 2×2×2 mesh, with the ions' part from the harmonic modes at Γ. One soft mode can dominate that part in a cell.", "known_error": "These weren't themselves checked against measurements. In 356 oxide cells both constants were a median 2% above those of a method in VASP, whose static constant erred by about 25% against measured oxides. That one was 1.6 to 1.8 times too high for five of nine films with much La or Zr, and only 0.4 to 0.6 of the four highest measured constants, those of Nb₂O₅, SrTa₂O₆, LaLuO₃ and a bismuth borate.", "electronic_dielectric_constant": 4.34, "static_dielectric_constant": 20.7, "mean_born_charges_e": {"La": 4.24, "O": -2.48, "Sr": 2.6, "Ti": 4.54, "Zr": 4.9}}, "run_times": ["r²SCAN+rVV10 relaxation, perturbation theory with a field and Allen–Feldman sums in our DFT code (97 atoms): 524 s on 16 vCPUs (AMD EPYC)."]}